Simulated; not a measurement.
{"formula": "BaPd3In5", "space_group": "Cmcm", "property": "orbital make-up of the electronic states", "method": {"name": "r²SCAN, with Löwdin's projections of the states", "program": "our DFT code", "known_error": "In our tests on 61 crystals, our DFT code and VASP agreed within 0.05 eV on a centre and 1 point on a share nine times in ten, but another choice of orbitals often changes a share by 10 to 60% of itself, and typically moves a centre by 0.1 eV, or by 0.3 for an early metal's d and 0.7 for a metal's p."}, "notes": ["Our DFT code projects the states on free atoms' orbitals, made orthogonal by Löwdin's method, and our own script averages over energy, so counts and shares are approximate.", "A shell's centre is the mean energy of the middle 80% of its filled states, over all its element's atoms, and its marks are the means around their 10% and 90% points. Its count includes its share of the bonds, so a formally empty shell has one too.", "Energies are from the Fermi level, and states are counted down to −12 eV, or −17 for Ba 5p, In 5s and In 5p. A shell may have gaps between its marks, so its centre is a mean and needn't be a level. Weight in a distant band can pull a mark far out, and the centre too.", "Densities of states are of both spins, and are converged to about 5%, except beside narrow peaks and in dips. Those at the Fermi level are averaged over about 0.1 eV, so beside a steep edge they take in its tail.", "The rest of the states lies in shells that aren't named, such as most elements' outer s, or in no orbital, as between the atoms. Most metals' empty p shells aren't projected on, so their neighbours' counts and shares take in part of that weight.", "The empty d shell of Ba is projected on for the shares, and not for the counts.", "The d shell of Ba is wide enough to take in part of the neighbours' states, so its weight at the Fermi level can be too high.", "These states are calculated without spin–orbit coupling, which would split Ba 5p and In 5p."], "structure": {"cell": {"a": 4.427, "b": 13.92, "c": 14.04}, "sites": [["Ba", "4c", 0, 0.1657, 0.25], ["Pd", "4c", 0, 0.8734, 0.25], ["Pd", "8f", 0, 0.3923, 0.5352], ["In", "4a", 0, 0, 0], ["In", "8f", 0, 0.2047, 0.5682], ["In", "8f", 0, 0.4475, 0.1507]], "relaxed_in": "r²SCAN", "starting_structure": "a calculated one from the Alexandria database"}, "values": {"filled_shells": {"Ba 5p": {"electrons_per_atom": 6.0, "centre_eV": -14.04, "lower_mark_eV": -14.1, "upper_mark_eV": -14.0}, "Pd 4d": {"electrons_per_atom": 9.4, "centre_eV": -3.11, "lower_mark_eV": -4.4, "upper_mark_eV": -2.0}, "In 5s": {"electrons_per_atom": 1.1, "centre_eV": -5.73, "lower_mark_eV": -8.5, "upper_mark_eV": -1.3}, "In 5p": {"electrons_per_atom": 2.1, "centre_eV": -3.06, "lower_mark_eV": -7.2, "upper_mark_eV": -0.4}}, "states_at_the_fermi_level_per_eV_per_atom": 0.42, "mean_states_per_eV_per_atom_in_ranges_from_the_fermi_level": {"−1.5 to 0 eV": 0.46, "−0.3 to 0 eV": 0.45, "0 to 0.3 eV": 0.39, "0 to 1.5 eV": 0.32}, "shares_at_the_fermi_level_percent": {"In 5p": 55, "Pd 4d": 16, "Ba 5d": 13, "In 5s": 9, "the rest": 7}, "states_at_the_fermi_level_per_eV_per_atom_of_its_element": {"Ba 5d": 0.49, "Pd 4d": 0.2, "In 5s": 0.067, "In 5p": 0.42}}, "ground_state": {"method": "r²SCAN", "program": "our DFT code", "energy_above_hull_meV_per_atom": 53, "magnetic_order": "none"}, "notes_on_the_results": {"notes": ["Within 1.5 eV of the Fermi level the density of states, per eV and atom and averaged over about 0.1 eV, is highest (0.50) at −1.35 eV. Within 1.5 eV of the Fermi level it is lowest (0.19) at +1.40 eV."]}, "run_times": {"this_property": ["Our DFT code, r²SCAN single point with density of states, 2 runs (18 atoms, 243 k-points, 1,280-point k-mesh for the density of states): 3.7 min each on 16 vCPUs (Intel Xeon).", "Of these, the runs added for the analysis of the shells (methods run: r²SCAN) used 59 vCPU-minutes.", "Of these, the runs added for the analysis of the Fermi level (methods run: r²SCAN) used 59 vCPU-minutes.", "A calculation may also rest on runs that weren't added for it."]}}